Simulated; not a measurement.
{"material": "amorphous SiO₂/largely crystalline HfO₂ with an oxide layer of 75% Zr and 25% Na", "family": "dipole layers between amorphous silica and largely crystalline hafnia", "design": {"dopant": "Zr", "codopant": "Na", "share": 25}, "added_cations_1e14_per_cm2": {"Na": 1.81, "Zr": 5.44}, "method": "Learned potentials made this structure. NEP89 quenched the two films, and PET-MAD relaxed them, and then, with every mass set to 25 u, melted the middle of the stack at 5000 K, held it at 3200 K for 4.5 ps, cooled it to 1400 K in 9 ps and then to 100 K, and relaxed it. r²SCAN at 500 eV (PAW, Γ point, dipole correction) then relaxed it for up to 12 steps, towards 0.12 eV/Å. Atoms tagged 0 stayed where the potentials put them, and those tagged 2 moved as one body. The undoped stacks' and crystalline oxides' values were calculated beforehand in the DFT code, with the same PAW files. A threshold shift is the vacuum step of a blank, which is the same stack with a layer of HfO₂, less this stack's.", "check_against_measurements": "This method missed its check: for six elements, differences between mean shifts were 0.32 V off, where 0.25 was allowed and predicting no change gives 0.44. That supports a large change's direction, and not its size. The other quantities are unchecked. No measured shift was compared for Na. No measured shift was compared for Zr.", "limits": "There is no silicon channel, gate metal or fixed charge, and the layer was put at the interface by hand. The potentials have no explicit long-range electrostatics. PET-MAD's energies favour large dipoles more than r²SCAN's do, so it probably exaggerates differences between layers. The slab's free faces can set its gap. The melt's height is fixed by an assumed volume for each oxide, which the added thickness mostly repeats.", "note": "This is one small glass. Its step scatters from glass to glass by 0.6 to 1.2 V, depending on the layer, so only the mean of many is a prediction. A state's shares are as the DFT code divides it among the atoms, and another division would give other shares.", "zero_of_the_shifts": "The blank only adds HfO₂ to HfO₂, which should shift nothing, yet its vacuum step lies 0.26 ± 0.05 V from that of the stack with no layer, for an unknown cause. So the zero of these shifts is unsure by about that much, and those from the blank were mostly more negative than the measured ones.", "threshold_shift_of_all_cells_V": {"mean": -0.462, "standard_error": 0.076, "cells": 128, "mean_from_the_stack_with_no_layer": -0.198}, "r2SCAN": {"vacuum_step_hafnia_less_silica_eV": -1.041, "slab_gap_eV": 4.392, "highest_filled_state_shares": {"O": 0.94, "Si": 0.01, "Hf": 0.02, "Na": 0.0, "Zr": 0.03}, "lowest_empty_state_shares": {"O": 0.39, "Si": 0.0, "Hf": 0.61, "Na": 0.0, "Zr": 0.0}, "threshold_shift_V": -0.8, "largest_force_left_eV_per_angstrom": 0.119, "dopants": {"Na": {"effective_coordination_number": 4.07, "oxygen_bond_angstrom": 2.403, "share_of_its_oxygens_on_Si": 0.8, "share_of_its_oxygens_on_Hf": 0.2}, "Zr": {"effective_coordination_number": 5.32, "oxygen_bond_angstrom": 2.072, "share_of_its_oxygens_on_Si": 0.46, "share_of_its_oxygens_on_Hf": 0.5}}, "Si_O_Si_bridges": 41, "oxygens_on_one_Si": 14, "O_O_bonds": 0}, "structure_from_the_learned_potentials": {"cell_angstrom": [10.5, 10.5, 29.0], "elements": "O Si O Si O O Si Si O Si O Si O O O O Si O O O O Si Si O O O Si O O O O O Si O O O O Si O O O O Si O O Si Si Si O O O Si O O Si O O O O O O Si Si O O O O O Si Si Si Si O Hf O O Hf O O O Hf Hf O O O Hf O Hf O Hf O O Hf O O O O Hf O O O O O Hf Hf O O Hf Hf O O Hf Hf O Hf O O Hf O O O O O O O O Hf O Hf O Hf O O O O O O Hf O O O Hf Hf Hf O O O Na Zr Zr Zr O O O O O O O Zr O O Zr Na O Zr", "tags": "001110000111110001010111100110010101011101101011111100110110000000000011112222222112121111212222121111112121222222222121111222211122121211112111111111111111111111111", "positions_angstrom": [[10.264, 2.8, 5.575], [2.263, 7.018, 7.119], [4.113, 3.708, 10.808], [6.668, 0.499, 12.364], [1.833, 4.709, 11.66], [3.798, 2.827, 8.364], [10.419, 5.594, 7.614], [8.931, 3.667, 6.083], [3.517, 6.931, 6.116], [3.464, 4.995, 11.647], [4.192, 1.011, 10.146], [3.522, 2.465, 9.905], [7.997, 4.038, 11.495], [4.29, 8.839, 10.081], [2.628, 7.058, 8.699], [5.298, 7.05, 7.94], [6.586, 6.3, 8.532], [6.812, 9.776, 13.421], [7.691, 7.498, 8.597], [8.726, 6.541, 10.819], [1.378, 5.684, 6.936], [0.673, 10.217, 13.277], [0.702, 7.969, 15.222], [9.093, 2.27, 9.941], [0.552, 10.356, 11.598], [4.754, 1.205, 6.422], [3.985, 2.627, 6.76], [6.396, 10.289, 10.914], [0.213, 8.654, 13.787], [5.816, 10.239, 8.393], [1.142, 0.468, 6.205], [3.67, 6.469, 11.022], [9.658, 3.0, 8.645], [7.797, 1.833, 15.614], [2.437, 2.69, 6.211], [4.542, 9.571, 16.297], [10.167, 6.987, 8.391], [7.459, 5.549, 11.276], [1.951, 2.385, 10.383], [0.409, 3.184, 15.985], [7.506, 3.908, 5.297], [1.774, 8.371, 10.666], [5.153, 10.211, 9.899], [3.308, 9.922, 7.515], [7.993, 1.472, 12.2], [5.055, 7.336, 6.352], [0.667, 9.466, 10.194], [9.058, 7.467, 9.489], [6.433, 5.66, 10.011], [5.367, 1.378, 12.727], [9.65, 8.849, 10.069], [1.424, 3.104, 11.754], [1.452, 8.335, 6.611], [1.031, 9.946, 8.611], [3.133, 7.696, 10.1], [2.255, 2.631, 13.037], [5.306, 8.948, 6.129], [10.324, 3.0, 12.082], [6.803, 6.007, 12.65], [5.923, 6.235, 5.487], [10.247, 4.506, 8.797], [1.723, 9.815, 7.19], [6.281, 4.722, 6.058], [6.855, 5.044, 7.548], [4.933, 3.802, 6.13], [8.547, 2.899, 7.466], [9.44, 5.187, 6.393], [0.447, 2.175, 8.06], [0.943, 2.064, 6.49], [4.836, 10.209, 7.087], [6.759, 3.018, 15.895], [8.827, 2.655, 11.488], [9.114, 8.399, 18.912], [7.657, 9.568, 18.149], [0.746, 6.468, 23.64], [0.74, 8.909, 23.701], [9.495, 2.521, 23.278], [2.491, 6.517, 21.681], [4.241, 6.466, 23.638], [2.492, 1.269, 21.697], [2.491, 7.763, 23.27], [4.207, 3.996, 17.937], [4.188, 7.875, 20.041], [9.492, 9.242, 21.888], [1.034, 7.811, 19.137], [5.994, 2.521, 23.279], [4.211, 0.128, 20.091], [5.98, 1.561, 19.63], [9.66, 5.356, 18.054], [2.589, 6.59, 19.499], [5.989, 6.521, 21.68], [4.148, 4.81, 13.113], [0.744, 5.104, 22.163], [2.492, 3.987, 21.881], [7.743, 8.91, 23.703], [0.743, 3.666, 23.697], [7.78, 0.199, 20.044], [9.492, 7.765, 23.271], [7.597, 2.811, 19.653], [2.145, 8.537, 15.769], [5.963, 5.148, 18.25], [4.302, 2.623, 19.552], [0.739, 2.625, 19.585], [9.776, 6.652, 19.576], [4.242, 10.356, 22.179], [9.33, 0.334, 17.871], [9.495, 6.517, 21.684], [0.75, 3.82, 17.888], [7.744, 10.357, 22.181], [5.994, 3.992, 21.884], [7.744, 1.224, 23.656], [2.493, 2.519, 23.279], [0.742, 10.356, 22.18], [9.496, 3.987, 21.879], [7.746, 5.104, 22.16], [0.746, 1.222, 23.656], [4.24, 8.908, 23.699], [9.438, 1.556, 19.561], [4.244, 1.222, 23.654], [7.042, 7.112, 15.012], [4.144, 5.245, 19.927], [5.849, 2.784, 17.266], [9.342, 2.827, 17.907], [5.994, 9.246, 21.891], [7.746, 3.666, 23.694], [5.993, 1.273, 21.697], [5.992, 7.764, 23.27], [10.209, 8.289, 16.442], [4.409, 9.25, 18.474], [4.504, 7.225, 14.748], [4.242, 5.103, 22.162], [2.491, 9.242, 21.888], [7.814, 5.724, 19.932], [9.493, 1.268, 21.698], [3.562, 7.431, 17.769], [7.741, 6.469, 23.634], [0.635, 0.127, 19.908], [2.489, 1.396, 19.476], [0.862, 5.396, 20.069], [5.923, 0.178, 18.232], [4.242, 3.664, 23.695], [7.876, 4.334, 18.224], [3.069, 6.588, 16.041], [5.802, 6.567, 19.622], [2.332, 5.259, 17.787], [0.891, 0.37, 16.483], [1.188, 6.4, 15.1], [0.68, 4.427, 14.174], [6.074, 8.852, 15.092], [5.822, 5.656, 14.495], [0.455, 9.444, 18.002], [2.61, 10.26, 18.128], [6.265, 8.104, 18.462], [5.946, 3.463, 14.54], [3.796, 1.759, 15.326], [7.542, 4.429, 16.205], [2.178, 10.404, 13.838], [4.303, 4.952, 16.043], [4.205, 2.634, 13.679], [2.539, 2.676, 17.831], [7.49, 9.51, 16.224], [9.79, 1.526, 15.893], [8.454, 7.93, 13.189], [10.168, 0.742, 14.042], [2.797, 0.088, 15.769]]}, "structure_after_r2SCAN": {"cell_angstrom": [10.5, 10.5, 29.0], "elements": "O Si O Si O O Si Si O Si O Si O O O O Si O O O O Si Si O O O Si O O O O O Si O O O O Si O O O O Si O O Si Si Si O O O Si O O Si O O O O O O Si Si O O O O O Si Si Si Si O Hf O O Hf O O O Hf Hf O O O Hf O Hf O Hf O O Hf O O O O Hf O O O O O Hf Hf O O Hf Hf O O Hf Hf O Hf O O Hf O O O O O O O O Hf O Hf O Hf O O O O O O Hf O O O Hf Hf Hf O O O Na Zr Zr Zr O O O O O O O Zr O O Zr Na O Zr", "tags": "001110000111110001010111100110010101011101101011111100110110000000000011112222222112121111212222121111112121222222222121111222211122121211112111111111111111111111111", "positions_angstrom": [[10.264, 2.8, 5.575], [2.263, 7.018, 7.119], [4.164, 3.741, 10.802], [6.784, 0.543, 12.286], [1.89, 4.801, 11.619], [3.798, 2.827, 8.364], [10.419, 5.594, 7.614], [8.931, 3.667, 6.083], [3.517, 6.931, 6.116], [3.526, 5.07, 11.607], [4.202, 1.048, 10.164], [3.544, 2.498, 9.906], [8.024, 4.064, 11.478], [4.283, 8.896, 10.069], [2.628, 7.058, 8.699], [5.298, 7.05, 7.94], [6.586, 6.3, 8.532], [7.046, 9.768, 13.237], [7.691, 7.498, 8.597], [8.798, 6.534, 10.776], [1.378, 5.684, 6.936], [0.854, 10.386, 13.142], [0.88, 8.209, 15.125], [9.116, 2.278, 9.942], [0.635, 10.473, 11.483], [4.754, 1.205, 6.422], [3.985, 2.627, 6.76], [6.447, 10.365, 10.84], [0.396, 8.848, 13.673], [5.816, 10.239, 8.393], [1.142, 0.468, 6.205], [3.737, 6.529, 10.973], [9.658, 3.0, 8.645], [8.078, 2.104, 15.434], [2.437, 2.69, 6.211], [4.812, 9.846, 16.048], [10.167, 6.987, 8.391], [7.525, 5.577, 11.241], [1.967, 2.472, 10.333], [0.711, 3.527, 15.723], [7.506, 3.908, 5.297], [1.768, 8.374, 10.659], [5.162, 10.255, 9.894], [3.308, 9.922, 7.515], [8.098, 1.514, 12.18], [5.055, 7.336, 6.352], [0.683, 9.485, 10.171], [9.071, 7.49, 9.47], [6.459, 5.668, 10.012], [5.499, 1.39, 12.744], [9.66, 8.866, 10.076], [1.488, 3.189, 11.716], [1.452, 8.335, 6.611], [1.031, 9.946, 8.611], [3.143, 7.739, 10.081], [2.38, 2.713, 12.947], [5.306, 8.948, 6.129], [10.388, 3.124, 12.034], [6.938, 6.121, 12.605], [5.923, 6.235, 5.487], [10.247, 4.506, 8.797], [1.723, 9.815, 7.19], [6.281, 4.722, 6.058], [6.855, 5.044, 7.548], [4.933, 3.802, 6.13], [8.547, 2.899, 7.466], [9.44, 5.187, 6.393], [0.447, 2.175, 8.06], [0.943, 2.064, 6.49], [4.836, 10.209, 7.087], [6.997, 3.237, 15.705], [8.898, 2.712, 11.479], [9.438, 8.826, 18.744], [7.994, 9.932, 17.872], [1.068, 6.89, 23.338], [1.063, 9.332, 23.4], [9.818, 2.944, 22.977], [2.814, 6.939, 21.38], [4.564, 6.889, 23.337], [2.815, 1.692, 21.396], [2.814, 8.185, 22.969], [4.482, 4.369, 17.772], [4.516, 8.272, 19.778], [9.814, 9.664, 21.586], [1.359, 8.182, 18.848], [6.317, 2.944, 22.977], [4.544, 0.527, 19.79], [6.295, 1.95, 19.3], [9.952, 5.737, 17.749], [2.904, 6.986, 19.236], [6.312, 6.943, 21.379], [4.224, 4.93, 13.057], [1.067, 5.527, 21.861], [2.815, 4.41, 21.58], [8.066, 9.332, 23.402], [1.066, 4.089, 23.396], [8.084, 0.615, 19.745], [9.815, 8.188, 22.97], [7.919, 3.221, 19.391], [2.3, 8.797, 15.738], [6.272, 5.519, 17.963], [4.599, 3.003, 19.345], [1.023, 3.005, 19.295], [10.086, 7.04, 19.275], [4.565, 10.779, 21.878], [9.641, 0.721, 17.595], [9.818, 6.94, 21.383], [1.039, 4.201, 17.605], [8.066, 10.78, 21.88], [6.317, 4.415, 21.582], [8.066, 1.647, 23.354], [2.816, 2.942, 22.978], [1.065, 10.779, 21.878], [9.819, 4.41, 21.578], [8.069, 5.526, 21.859], [1.069, 1.645, 23.354], [4.563, 9.33, 23.398], [9.73, 1.956, 19.276], [4.566, 1.644, 23.353], [7.332, 7.272, 14.972], [4.456, 5.63, 19.642], [6.164, 3.081, 17.141], [9.629, 3.212, 17.615], [6.316, 9.668, 21.59], [8.069, 4.089, 23.392], [6.316, 1.696, 21.396], [6.314, 8.186, 22.969], [10.376, 8.591, 16.311], [4.735, 9.623, 18.206], [4.785, 7.443, 14.575], [4.565, 5.526, 21.861], [2.814, 9.665, 21.587], [8.127, 6.118, 19.626], [9.816, 1.691, 21.397], [3.963, 7.726, 17.524], [8.063, 6.892, 23.332], [0.962, 0.513, 19.62], [2.798, 1.775, 19.196], [1.168, 5.791, 19.779], [6.252, 0.52, 17.94], [4.565, 4.087, 23.394], [8.176, 4.711, 17.942], [3.326, 6.872, 15.845], [6.115, 6.956, 19.315], [2.608, 5.64, 17.554], [1.194, 0.715, 16.236], [1.408, 6.67, 14.963], [0.878, 4.804, 13.93], [6.38, 9.01, 14.976], [6.092, 5.825, 14.464], [0.776, 9.813, 17.758], [2.937, 10.625, 17.856], [6.598, 8.469, 18.154], [6.123, 3.611, 14.378], [3.968, 2.051, 15.231], [7.72, 4.708, 15.906], [2.392, 10.535, 13.624], [4.552, 5.213, 15.876], [4.368, 2.802, 13.533], [2.839, 3.076, 17.602], [7.818, 9.836, 15.958], [10.087, 1.859, 15.677], [8.654, 8.025, 12.999], [10.398, 0.964, 13.874], [3.067, 0.315, 15.521]]}, "run_times": ["melt and quench of 2 cells with the learned potential PET-MAD, 64 runs (165 atoms): 2,110 to 6,546 s each on 4 vCPUs (AMD EPYC, Intel Xeon).", "r²SCAN relaxation, 128 runs (165 atoms): 109 to 1,124 s each on 16 vCPUs (AMD EPYC, Intel Xeon).", "HSE06 single point, 4 runs (165 atoms): 453 to 757 s each on 16 vCPUs (AMD EPYC)."]}